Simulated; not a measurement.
{"formula": "Li2US3", "space_group": "C2/m", "property": "plasma frequency and Fermi velocity", "method": {"name": "r²SCAN", "program": "The DFT code and BoltzTraP2 26.3.1", "known_error": "In our tests on 28 metals, its plasma frequencies missed the measured ones by 13% in the median and were mostly too high, most of all in the magnets Fe and FeSn, at 1.7 and 2.6 times the measured."}, "notes": ["BoltzTraP2 interpolated the bands from 654 irreducible k-points. The sums over the Fermi surface are at 300 K, without spin–orbit coupling. The plasma frequency is Drude's, unscreened. All electrons are taken to have one mean free path λ, which isn't calculated. Correlations that make electrons heavier are left out.", "In reality an actinide's 5f bands are much changed by spin–orbit coupling and by correlation, which are left out, so these figures are only a rough guide wherever those bands reach the Fermi level.", "These are the figures of the magnetic order that is given, and can change much with that order.", "The remaining notes are on the crystal's structure and ground state.", "A partly filled 5f shell has several states in r²SCAN, and a calculation can end in one that is up to 0.1 eV per atom above the lowest, with another gap and another ranking of the magnetic orders.", "The ground state's moments on uranium are the spins alone, without the orbital moments that spin–orbit coupling brings. The real moments on uranium, and their order, may be quite different, or they may vanish.", "r²SCAN puts the filled 5f levels of uranium too high and the empty ones too low, which can close a gap, and then makes its magnetic order unreliable.", "r²SCAN can give a metal moments that are too large, or that the real one lacks, and can choose the wrong order."], "caution": "Some of these results are doubtful; see the notes after them.", "values": {"plasma_frequency_eV": 0.52, "rms_fermi_velocity_1e5_m_per_s": 1.24, "resistivity_times_mean_free_path_1e-16_ohm_m2": 244, "lowest_plasma_frequency_eV": 0.24, "highest_plasma_frequency_eV": 0.77, "resistivity_times_mean_free_path_along_best_axis_1e-16_ohm_m2": 123, "resistivity_times_mean_free_path_along_worst_axis_1e-16_ohm_m2": 842, "spin_polarisation_of_current_percent": 100}, "structure": {"cell": {"a": 6.751, "b": 11.688, "c": 6.524, "beta": 110.27}, "sites": [["Li", "2a", 0, 0, 0], ["Li", "2d", 0, 0.5, 0.5], ["Li", "4g", 0, 0.335, 0], ["U", "4h", 0, 0.1669, 0.5], ["S", "4i", 0.2405, 0, 0.7523], ["S", "8j", 0.2463, 0.1708, 0.2531]], "relaxed_in": "r²SCAN", "starting_structure": "a calculated one from the Materials Project"}, "ground_state": {"method": "r²SCAN", "program": "dft", "energy_above_hull_meV_per_atom": 0, "magnetic_order": "ferromagnetic", "kind_of_order_is_decided_in_this_method": false}, "notes_on_the_results": {"notes": ["The plasma frequency is 0.77 eV along b, 0.40 at 4° from a and 0.24 at 4° from the normal to the ab plane, with a root mean square of 0.52.", "The resistivity times λ is 123 × 10⁻¹⁶ Ω m² along b, 336 at 4° from a and 842 at 4° from the normal to the ab plane, with a harmonic mean of 244.", "The mean plasma frequency is 0.52 eV for the majority spin and 0.00 eV for the minority spin, which add in squares. In these sums the two spins have 0.13 and 0.00 states per eV and atom. With one relaxation time, the current's spin polarisation is 100%, in favour of the majority spin.", "In this method it has few carriers, whose number rests on a slight overlap of the bands, so these figures are only rough.", "The remaining notes are on the crystal's structure and ground state.", "The magnetic order is undecided, since the lowest states are too close to rank with confidence.", "The ground state's bands, in r²SCAN, touch or overlap only slightly, and that functional can close a real gap."]}, "run_times": {"this_property": ["r²SCAN single point with band energies, 5 runs (12 atoms, 8×8×8 k-mesh, spin-polarised): from 86 s (bands at 254 k-points) to 1.8 min (bands at 320 k-points) on 16 vCPUs (AMD EPYC), summing to 8.0 min.", "BoltzTraP2, band interpolation and Boltzmann transport, 3 runs (12 atoms, 4 bands): from 3 s (94 irreducible k-points) to 3 s (654 irreducible k-points) on 4 vCPUs (AMD EPYC), summing to 9 s.", "Together these used 2.1 vCPU-hours."]}}